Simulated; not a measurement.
{"material": "amorphous SiO₂/largely crystalline HfO₂ with an oxide layer of Sr", "family": "dipole layers between amorphous silica and largely crystalline hafnia", "design": {"dopant": "Sr", "codopant": null, "share": 50}, "added_cations_1e14_per_cm2": {"Sr": 7.26}, "method": "Learned potentials made this structure. NEP89 quenched the two films, and PET-MAD relaxed them, and then, with every mass set to 25 u, melted the middle of the stack at 5000 K, held it at 3200 K for 4.5 ps, cooled it to 1400 K in 9 ps and then to 100 K, and relaxed it. r²SCAN at 500 eV (PAW, Γ point, dipole correction) then relaxed it for up to 12 steps, towards 0.12 eV/Å. Atoms tagged 0 stayed where the potentials put them, and those tagged 2 moved as one body. The undoped stacks' and crystalline oxides' values were calculated beforehand in the DFT code, with the same PAW files. A threshold shift is the vacuum step of a blank, which is the same stack with a layer of HfO₂, less this stack's.", "check_against_measurements": "This method missed its check: for six elements, differences between mean shifts were 0.32 V off, where 0.25 was allowed and predicting no change gives 0.44. That supports a large change's direction, and not its size. The other quantities are unchecked. Measured with Sr alone, in other stacks: the most negative of five caps of unknown dose (Kirsch et al., Applied Physics Letters, 2008), whose shifts were 0.25 to 0.6 V in size (Sivasubramani et al., VLSI Symposium 2007).", "limits": "There is no silicon channel, gate metal or fixed charge, and the layer was put at the interface by hand. The potentials have no explicit long-range electrostatics. PET-MAD's energies favour large dipoles more than r²SCAN's do, so it probably exaggerates differences between layers. The slab's free faces can set its gap. The melt's height is fixed by an assumed volume for each oxide, which the added thickness mostly repeats.", "note": "This is one small glass. Its step scatters from glass to glass by 0.6 to 1.2 V, depending on the layer, so only the mean of many is a prediction. A state's shares are as the DFT code divides it among the atoms, and another division would give other shares.", "zero_of_the_shifts": "The blank only adds HfO₂ to HfO₂, which should shift nothing, yet its vacuum step lies 0.26 ± 0.05 V from that of the stack with no layer, for an unknown cause. So the zero of these shifts is unsure by about that much, and those from the blank were mostly more negative than the measured ones.", "threshold_shift_of_all_cells_V": {"mean": -1.185, "standard_error": 0.085, "cells": 127, "mean_from_the_stack_with_no_layer": -0.909}, "r2SCAN": {"vacuum_step_hafnia_less_silica_eV": -0.515, "slab_gap_eV": 4.175, "highest_filled_state_shares": {"O": 0.94, "Si": 0.0, "Hf": 0.04, "Sr": 0.02}, "lowest_empty_state_shares": {"O": 0.57, "Si": 0.08, "Hf": 0.22, "Sr": 0.13}, "threshold_shift_V": -0.282, "largest_force_left_eV_per_angstrom": 1.082, "dopants": {"Sr": {"effective_coordination_number": 5.38, "oxygen_bond_angstrom": 2.504, "share_of_its_oxygens_on_Si": 0.64, "share_of_its_oxygens_on_Hf": 0.42}}, "Si_O_Si_bridges": 41, "oxygens_on_one_Si": 14, "O_O_bonds": 0}, "structure_from_the_learned_potentials": {"cell_angstrom": [10.5, 10.5, 29.0], "elements": "O Si O O Si O O O Si O O O Si Si O O Si O O Si Si Si O O O O O O O Si Si O O Si O Si Si O Si O O O O O O O Si O O Si O Si O Si O Si O O O Si O O O Si O O Si Si O O O O O O Hf O O Hf O Hf O Hf O O Hf O O O O O O Hf O O Hf Hf O O Hf O Hf O O O O O O Hf Hf Hf O Hf O Hf Hf O Hf O O O O Hf O O O Hf Hf O O Hf O O O Hf O O Hf O O O Hf O O O Sr Sr O Sr Sr O O Sr O Sr Sr O O Sr O O", "tags": "1110100111100111100000000110110111001101000010001111101001101001000010112221222212112121221121211111221121111122211211221122122112221211122212211111111111111111", "positions_angstrom": [[0.571, 7.65, 13.131], [0.039, 0.104, 11.348], [5.989, 6.127, 9.322], [5.727, 4.44, 7.444], [4.6, 8.026, 11.88], [9.86, 3.636, 6.044], [4.069, 10.345, 7.783], [7.752, 7.929, 10.698], [3.545, 2.078, 11.711], [6.902, 3.785, 9.781], [5.501, 7.006, 12.71], [3.89, 1.062, 5.44], [5.192, 7.603, 6.228], [6.446, 2.378, 12.484], [0.726, 4.787, 10.099], [3.192, 5.817, 9.301], [1.526, 5.984, 9.462], [2.062, 2.992, 5.793], [9.553, 6.292, 6.202], [6.739, 4.906, 8.601], [4.602, 10.347, 6.237], [10.162, 10.208, 6.67], [0.714, 2.523, 7.98], [4.682, 3.587, 5.356], [3.867, 2.398, 7.699], [3.992, 4.975, 15.894], [3.528, 1.367, 10.182], [0.279, 1.008, 5.873], [8.751, 2.079, 9.196], [8.539, 8.669, 9.539], [3.622, 2.554, 6.079], [1.359, 7.296, 10.493], [6.11, 1.115, 13.515], [5.117, 4.128, 16.642], [6.201, 0.14, 6.405], [4.479, 6.776, 9.072], [1.558, 8.074, 11.884], [1.31, 9.659, 11.655], [4.22, 1.172, 8.725], [3.563, 0.891, 12.864], [7.399, 4.626, 5.468], [4.439, 8.884, 5.53], [8.222, 4.952, 7.915], [5.248, 6.187, 5.434], [5.892, 1.442, 8.983], [1.017, 6.368, 7.91], [5.783, 4.693, 5.851], [9.318, 7.638, 8.538], [8.725, 6.408, 13.733], [10.299, 6.526, 14.056], [5.25, 9.526, 12.19], [4.825, 0.048, 13.42], [9.808, 0.78, 12.562], [8.778, 4.847, 6.368], [5.189, 7.65, 17.79], [7.301, 9.563, 6.908], [8.658, 9.953, 6.129], [2.376, 3.02, 12.2], [3.07, 7.962, 12.471], [10.303, 7.266, 7.294], [7.198, 1.588, 11.227], [10.142, 0.188, 8.224], [4.367, 7.405, 7.598], [7.177, 2.144, 9.694], [7.586, 9.566, 8.51], [0.325, 8.695, 6.64], [10.347, 1.604, 8.991], [0.586, 2.57, 6.365], [0.572, 1.37, 10.393], [6.732, 8.081, 6.505], [9.474, 9.709, 10.458], [4.492, 7.891, 10.262], [8.735, 9.242, 21.63], [5.236, 6.52, 21.829], [1.737, 7.994, 23.215], [7.115, 7.982, 19.534], [3.478, 1.598, 23.638], [10.483, 0.157, 22.108], [5.229, 3.99, 21.632], [10.483, 5.406, 22.115], [10.396, 7.12, 15.698], [5.238, 7.993, 23.219], [3.408, 10.409, 19.989], [6.52, 3.735, 16.027], [6.984, 0.156, 22.116], [3.531, 5.235, 19.9], [6.982, 1.595, 23.644], [4.652, 2.836, 17.564], [10.486, 9.289, 23.582], [1.734, 6.519, 21.827], [1.953, 7.665, 17.617], [8.684, 3.829, 19.383], [1.732, 1.27, 21.823], [7.697, 9.323, 14.711], [8.73, 2.742, 23.22], [1.658, 9.068, 19.436], [3.574, 2.651, 19.815], [0.462, 5.071, 13.954], [8.667, 9.388, 19.521], [6.918, 2.728, 19.387], [1.73, 2.742, 23.216], [6.989, 9.289, 23.592], [0.047, 2.819, 15.6], [9.228, 2.436, 18.071], [3.485, 6.85, 23.638], [1.774, 5.176, 17.927], [4.91, 0.033, 17.94], [5.268, 3.731, 19.581], [8.988, 8.93, 16.019], [3.519, 6.534, 18.258], [10.482, 1.595, 23.64], [3.484, 5.406, 22.114], [8.735, 6.52, 21.828], [0.334, 1.528, 16.966], [1.852, 3.92, 19.565], [8.733, 1.273, 21.826], [0.177, 6.411, 17.688], [2.413, 1.553, 16.342], [3.488, 9.292, 23.59], [10.487, 6.847, 23.643], [7.03, 5.201, 19.963], [7.005, 6.518, 18.268], [5.241, 9.24, 21.634], [5.234, 1.269, 21.83], [8.84, 5.332, 17.938], [8.737, 7.993, 23.216], [6.983, 5.405, 22.117], [0.009, 4.828, 19.94], [1.368, 2.311, 18.622], [3.483, 0.156, 22.113], [6.973, 4.038, 23.593], [1.74, 9.241, 21.629], [4.518, 9.721, 14.735], [5.23, 2.744, 23.218], [6.941, 10.432, 19.978], [10.47, 10.259, 20.015], [3.272, 1.272, 18.24], [8.724, 3.992, 21.635], [6.988, 6.846, 23.644], [1.73, 3.991, 21.633], [5.198, 9.223, 19.414], [10.476, 4.038, 23.589], [3.479, 4.041, 23.59], [1.805, 10.302, 17.967], [6.907, 1.376, 17.391], [7.298, 5.838, 11.778], [7.781, 7.361, 16.676], [2.252, 9.567, 15.661], [2.238, 3.519, 14.777], [3.463, 7.923, 19.673], [4.998, 2.855, 11.892], [0.122, 3.442, 11.89], [10.224, 7.888, 18.923], [8.639, 4.155, 15.101], [5.898, 7.711, 15.087], [7.412, 3.536, 12.987], [8.43, 9.965, 17.633], [7.814, 9.816, 12.41], [10.463, 10.304, 15.882], [5.388, 5.147, 17.993]]}, "structure_after_r2SCAN": {"cell_angstrom": [10.5, 10.5, 29.0], "elements": "O Si O O Si O O O Si O O O Si Si O O Si O O Si Si Si O O O O O O O Si Si O O Si O Si Si O Si O O O O O O O Si O O Si O Si O Si O Si O O O Si O O O Si O O Si Si O O O O O O Hf O O Hf O Hf O Hf O O Hf O O O O O O Hf O O Hf Hf O O Hf O Hf O O O O O O Hf Hf Hf O Hf O Hf Hf O Hf O O O O Hf O O O Hf Hf O O Hf O O O Hf O O Hf O O O Hf O O O Sr Sr O Sr Sr O O Sr O Sr Sr O O Sr O O", "tags": "1110100111100111100000000110110111001101000010001111101001101001000010112221222212112121221121211111221121111122211211221122122112221211122212211111111111111111", "positions_angstrom": [[0.939, 7.313, 13.292], [-0.017, 0.036, 11.348], [5.98, 6.12, 9.325], [5.727, 4.44, 7.444], [4.646, 8.097, 11.797], [9.86, 3.636, 6.044], [4.069, 10.345, 7.783], [7.679, 7.931, 10.667], [3.433, 2.083, 11.631], [6.907, 3.786, 9.776], [5.491, 7.051, 12.636], [3.89, 1.062, 5.44], [5.192, 7.603, 6.228], [6.313, 2.428, 12.455], [0.707, 4.74, 10.015], [3.194, 5.816, 9.31], [1.527, 5.943, 9.438], [2.062, 2.992, 5.793], [9.553, 6.292, 6.202], [6.739, 4.906, 8.601], [4.602, 10.347, 6.237], [10.162, 10.208, 6.67], [0.714, 2.523, 7.98], [4.682, 3.587, 5.356], [3.867, 2.398, 7.699], [3.973, 3.982, 15.195], [3.466, 1.326, 10.136], [0.279, 1.008, 5.873], [8.77, 2.085, 9.271], [8.506, 8.649, 9.53], [3.622, 2.554, 6.079], [1.341, 7.234, 10.506], [5.996, 1.166, 13.496], [4.963, 3.268, 16.196], [6.201, 0.14, 6.405], [4.479, 6.776, 9.072], [1.597, 7.944, 11.906], [1.13, 9.508, 11.87], [4.22, 1.172, 8.725], [3.444, 0.887, 12.775], [7.399, 4.626, 5.468], [4.439, 8.884, 5.53], [8.222, 4.952, 7.915], [5.248, 6.187, 5.434], [5.89, 1.449, 8.99], [1.017, 6.368, 7.91], [5.783, 4.693, 5.851], [9.318, 7.638, 8.538], [8.816, 6.964, 13.61], [10.286, 6.314, 14.005], [5.238, 9.607, 12.105], [4.736, 0.09, 13.346], [9.751, 0.79, 12.513], [8.778, 4.847, 6.368], [4.855, 6.842, 17.426], [7.301, 9.563, 6.908], [8.658, 9.953, 6.129], [2.2, 2.964, 12.051], [3.129, 8.046, 12.414], [10.303, 7.266, 7.294], [7.15, 1.618, 11.258], [10.142, 0.188, 8.224], [4.367, 7.405, 7.598], [7.163, 2.149, 9.722], [7.586, 9.566, 8.51], [0.325, 8.695, 6.64], [10.347, 1.604, 8.991], [0.586, 2.57, 6.365], [0.598, 1.234, 10.357], [6.732, 8.081, 6.505], [9.453, 9.65, 10.45], [4.492, 7.948, 10.192], [8.479, 8.406, 21.229], [4.979, 5.683, 21.428], [1.48, 7.157, 22.814], [6.828, 7.139, 19.067], [3.221, 0.761, 23.238], [10.226, -0.679, 21.708], [4.972, 3.154, 21.232], [10.226, 4.57, 21.715], [10.252, 6.433, 15.673], [4.981, 7.156, 22.819], [3.123, 9.628, 19.554], [6.506, 2.985, 15.887], [6.727, -0.681, 21.715], [3.277, 4.362, 19.596], [6.725, 0.759, 23.243], [4.448, 1.947, 17.042], [10.229, 8.452, 23.181], [1.477, 5.682, 21.426], [1.556, 6.712, 17.725], [8.325, 2.998, 19.023], [1.476, 0.433, 21.422], [7.203, 9.046, 14.667], [8.473, 1.906, 22.819], [1.481, 8.342, 19.032], [3.337, 1.798, 19.31], [0.023, 4.77, 13.656], [8.454, 8.525, 19.145], [6.637, 1.868, 18.974], [1.474, 1.905, 22.815], [6.732, 8.452, 23.191], [-0.316, 2.424, 15.455], [8.952, 1.591, 17.807], [3.229, 6.013, 23.238], [1.644, 4.236, 17.53], [4.732, -0.799, 17.539], [5.008, 2.881, 19.155], [8.622, 8.181, 15.578], [3.254, 5.725, 18.09], [10.226, 0.758, 23.239], [3.227, 4.57, 21.713], [8.478, 5.683, 21.427], [-0.028, 0.898, 16.569], [1.633, 2.987, 19.151], [8.476, 0.436, 21.426], [-0.079, 5.479, 17.694], [1.998, 0.943, 15.914], [3.231, 8.455, 23.19], [10.23, 6.01, 23.242], [6.697, 4.363, 19.542], [6.672, 5.693, 17.803], [4.984, 8.403, 21.233], [4.977, 0.432, 21.429], [8.5, 4.528, 17.582], [8.48, 7.156, 22.816], [6.726, 4.568, 21.716], [-0.212, 4.076, 19.431], [1.093, 1.356, 18.272], [3.226, -0.681, 21.712], [6.717, 3.201, 23.193], [1.483, 8.404, 21.228], [4.313, 9.77, 14.623], [4.973, 1.907, 22.818], [6.689, 9.577, 19.626], [10.259, 9.457, 19.579], [3.054, 0.413, 17.711], [8.468, 3.155, 21.235], [6.731, 6.009, 23.244], [1.474, 3.154, 21.232], [4.999, 8.419, 19.038], [10.219, 3.201, 23.189], [3.222, 3.204, 23.19], [1.778, 9.316, 17.341], [6.689, 0.526, 16.81], [7.307, 5.895, 11.821], [7.353, 6.501, 16.12], [1.844, 9.394, 14.723], [1.895, 3.067, 14.61], [3.31, 7.13, 19.449], [4.882, 2.851, 11.798], [-0.092, 3.312, 11.688], [9.78, 6.978, 18.768], [8.43, 4.007, 15.077], [5.321, 7.599, 15.1], [7.242, 3.627, 12.928], [8.146, 9.045, 17.282], [7.751, 9.772, 12.468], [10.017, 9.685, 15.429], [4.996, 4.325, 17.574]]}, "run_times": ["melt and quench of 2 cells with the learned potential PET-MAD, 64 runs (160 atoms): 2,060 to 5,392 s each on 4 vCPUs (AMD EPYC, Intel Xeon).", "r²SCAN relaxation, 127 runs (160 atoms): 83 to 706 s each on 16 vCPUs (AMD EPYC, Intel Xeon).", "HSE06 single point, 4 runs (160 atoms): 406 to 810 s each on 16 vCPUs (AMD EPYC, Intel Xeon)."]}